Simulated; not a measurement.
{"material": "Fm-3m ZrO₂(111) on monolayer HfS₂", "what": "A dielectric film's permittivity, and the inverse capacitance of its ideal interface, calculated in r²SCAN+rVV10", "check_against_measurements": "The interface capacitance from this method failed its check against measurements, so it is only an ideal, abrupt interface's and shouldn't be taken for a real device's. On six measured capacitors it did worse than guessing, being about 60 m²/F too low for two of amorphous Al₂O₃, for which sapphire stood in, and from 7 too low to 9 too high for the others. The permittivities were far better than guessing, but also missed the bars that were set beforehand: the static one through a few crystals with soft modes, and the electronic one narrowly.", "cell": {"method": "Both lattices are from r²SCAN+rVV10 in VASP, and the channel is strained to fit the film. This is the pair's smallest fit, whose faces needn't be those that would grow. The learned potential PET-MAD, with D3's dispersion, relaxed 32 placings and chose the endings and how the two lie, on a thicker channel that was then cut to one layer. r²SCAN+rVV10 in our DFT code then relaxed the stack to 0.01 eV/Å, within any symmetry that it nearly had, and with the channel's furthest plane of atoms held where that potential left it. The DFT runs have no spin. It wasn't searched for unstable modes, and nothing tests whether the two would react.", "film": {"bulk_lattice_lengths_A": [5.081, 5.081, 5.081], "atoms": 24, "thickness_between_outer_atoms_A": 22.0, "plane_at_the_interface_before_relaxing": "1 O"}, "channel": {"bulk_lattice_lengths_A": [3.63, 3.63, 5.885], "atoms": 3, "thickness_between_outer_atoms_A": 2.9, "plane_at_the_interface_before_relaxing": "1 S", "strain_in_the_plane": "−1.0% and −1.0%"}, "shortest_distance_across": "3.30 Å, from the channel's S to the film's O"}, "warnings": ["The film meets the channel with a bare cut of its crystal, whose atoms lack neighbours. A real, passivated face may lie further off, and each Å of vacuum adds 11.3 m²/F."], "definitions": "The permittivity is along the film's normal. For a film of thickness t, 1/C per area is t/(ε ε₀) plus this one interface's inverse capacitance, and a capacitor's other interface adds its own. t counts from where the film would begin if all its atoms had the density of its middle, and each Å by which that plane is moved into the film adds 11.29/ε m²/F. A negative value only means that the film acts thinner than t. The added oxide thickness is the same quantity in Å of SiO₂. The channel's quantum capacitance is left out, and is a further term in series, which can be far larger. Here t counts from 1.83 Å above the channel's highest atom. Our DFT code's own output counts t from the input's dielectric_boundary, midway between the two sides, so it prints another value.", "with_relaxed_ions": {"method": "r²SCAN+rVV10, on 8×8 k-points with 0.026 eV of Fermi–Dirac smearing. A charged sheet over the film draws in 3×10¹² electrons per cm², and the values come from a straight line through the potential's change in the film. The ions relax in its field, at 0 K, with the film free along its normal and in shear but clamped in its plane. Constant forces cancel those that the first relaxation left.", "program": "Our DFT code (PAW, 500 eV)", "known_error": "The permittivity was a median of 4% from measurements at room temperature, on 39 crystals, but four of the five measured above 30 came out 18 to 110% too high. The inverse capacitance failed its check, and in trials on about 40 stacks a thicker film, a tighter relaxation or an electrode's finer k-mesh moved it by up to 0.8 m²/F, but for one that then fell into another structure.", "warnings": ["Some of these results are doubtful; see the notes after them."], "errors_from_the_lines_bend_and_any_leak_alone": {"permittivity": 0.2, "inverse_capacitance_m2_per_F": 0.02}, "static_permittivity": 37.4, "inverse_interface_capacitance_m2_per_F": 5.1, "added_oxide_thickness_A": 1.8, "notes_on_the_results": {"warnings": ["So high a permittivity rests on a soft mode, and is very sensitive to the lattice and the temperature."]}}, "with_frozen_ions": {"method": "r²SCAN+rVV10, on 8×8 k-points with 0.026 eV of Fermi–Dirac smearing. A charged sheet over the film draws in 3×10¹² electrons per cm², and the values come from a straight line through the potential's change in the film. The ions are frozen.", "program": "Our DFT code (PAW, 500 eV)", "known_error": "The permittivity was 5% too high on average, against 36 measured crystals. This inverse capacitance wasn't compared with measurements. A k-mesh twice as fine moved it by up to 0.3 m²/F on ten electrodes. VASP repeated it within 0.5 on five of the six stacks that had a value in both codes.", "errors_from_the_lines_bend_and_any_leak_alone": {"permittivity": 0.02, "inverse_capacitance_m2_per_F": 0.08}, "electronic_permittivity": 5.34, "inverse_interface_capacitance_m2_per_F": 7.0, "added_oxide_thickness_A": 2.4}, "bulk_crystal": {"method": "The dielectric response of the film's bulk crystal in r²SCAN+rVV10, along the film's normal, at 0 K and in a fixed cell", "program": "our DFT code", "known_error": "Against measurements, the electronic value was 5% too high on average (41 crystals). The static one was a median of 5% off (43), but up to 60% too high where a mode is soft, and over three times too high in rutile.", "pressure_at_this_lattice_GPa": -0.4, "static_permittivity": 37.8, "electronic_permittivity": 5.33}, "structure": {"about": "As relaxed above. The first 24 atoms are the film's.", "cell_in_the_plane_A": [[3.593, 0.0], [-1.796, 3.111]], "symbols": "O Zr O O Zr O O Zr O O Zr O O Zr O O Zr O O Zr O O Zr O S Hf S", "positions_A": "1.80 1.04 33.46; 0.00 2.07 32.67; -1.80 3.11 31.94; 0.00 2.07 30.53; 1.80 3.11 29.79; 1.80 1.04 29.06; 0.00 0.00 27.58; 1.80 1.04 26.85; 0.00 2.07 26.12; 1.80 1.04 24.65; 0.00 2.07 23.92; 0.00 0.00 23.19; 0.00 2.07 21.72; 0.00 0.00 20.99; 1.80 1.04 20.26; 0.00 0.00 18.79; 1.80 1.04 18.06; 0.00 2.07 17.33; 1.80 1.04 15.85; 0.00 2.07 15.12; 0.00 0.00 14.38; 0.00 2.07 12.97; 0.00 0.00 12.24; 1.80 1.04 11.47; 1.80 1.04 6.00; 0.00 2.07 7.45; 1.80 3.11 8.91"}, "run_times": ["structure search with the learned potential PET-MAD and D3 (30 atoms): 86 s on 16 vCPUs (AMD EPYC).", "r²SCAN+rVV10 relaxation of the stack in our DFT code (27 atoms): 22 s on 16 vCPUs (AMD EPYC).", "r²SCAN+rVV10 gating of the stack with frozen ions in our DFT code (27 atoms): 24 s on 16 vCPUs (AMD EPYC).", "r²SCAN+rVV10 gating of the stack with relaxed ions in our DFT code (27 atoms): 137 s on 16 vCPUs (AMD EPYC).", "r²SCAN+rVV10 dielectric response of the bulk crystal in our DFT code (3 atoms): 14 s on 16 vCPUs (AMD EPYC)."]}